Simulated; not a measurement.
{"formula": "TlScSnF6", "space_group": "P3", "property": "band gap", "method": {"name": "HSE06, without phonons or spin–orbit coupling, but for the values that name the coupling", "program": "dft", "known_error": "In our tests on ten halides of Tl or Pb, HSE06 without spin–orbit coupling missed the measured gap by 0.3 eV on average, either way."}, "notes": ["HSE06's band edges were sought on its k-mesh, at points where the ground state's bands lie at or near their edges, and where its own levels pointed to a narrower gap. So a place that symmetry doesn't fix is usually taken from those bands, and is only rough.", "The change that spin–orbit coupling makes to the gap is from HSE06 made self-consistent with it.", "In our tests on five halides of Tl or Pb, HSE06's gap with the coupling was 0.4 to 1.0 eV narrower than the measured one.", "Coordinates of k are in the reciprocal axes of the conventional cell."], "structure": {"cell": {"a": 5.994, "c": 5.048}, "sites": [["Tl", "1a", 0, 0, 0], ["Sc", "1b", "1/3", "2/3", 0.4274], ["Sn", "1c", "2/3", "1/3", 0.4904], ["F", "3d", 0.1278, 0.7786, 0.631], ["F", "3d", 0.4788, 0.0139, 0.2161]], "relaxed_in": "r²SCAN", "starting_structure": "a calculated one from the Alexandria database"}, "values": {"band_gap_eV": 5.64, "gap_type": "indirect", "valence_top_at": "near k = (0.65, −0.33, 0.47)", "conduction_bottom_at": "near k = (0.67, −0.33, 0.02)", "least_direct_gap_eV": 5.78, "least_direct_gap_at": "near k = (0.67, −0.33, 0.02)", "band_gap_with_spin_orbit_eV": 5.48, "least_direct_gap_with_spin_orbit_eV": 5.61}, "ground_state": {"method": "r²SCAN", "program": "dft", "energy_above_hull_meV_per_atom": 65, "band_gap_eV": 4.9, "band_gap_with_spin_orbit_eV": 4.72, "magnetic_order": "none"}, "run_times": {"this_property": ["HSE06 single point with band energies, 2 runs (9 atoms, bands at 3 k-points): 21 s (36 k-points) and 25 s (4×4×4 k-mesh) on 16 vCPUs (Intel Xeon).", "HSE06+SOC single point with band energies (9 atoms, 36 k-points, bands at 3 k-points): 3.0 min on 16 vCPUs (Intel Xeon).", "Together these used 59 vCPU-minutes."]}}